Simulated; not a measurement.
{"material": "amorphous In₆₃Ga₂₇Zn₁₀ oxide", "nominal_atomic_percent": {"Ga": 11.02, "In": 25.71, "O": 59.18, "Zn": 4.08}, "how_its_cells_were_made": "The learned potential PET-MAD-S 1.6 cooled 6 melts of about 100 atoms (starting temperature 3100 to 3700 K) at 68 to 81 K/ps, with its pressure corrected to DFT's, to 45% of their starting temperature, and then to 300 K in a few ps. VASP, in r²SCAN+rVV10 without spin, then relaxed each glass's atoms and volume at 0 K. Springs kept the hot anions from pairing. So fast a quench leaves more disorder than a real glass has, and the composition may really crystallise or unmix.", "cell": "Number 6 of 6. One cell's values scatter about the glass's.", "atoms_in_the_cell": {"Ga": 11, "In": 27, "O": 61, "Zn": 4}, "structure": {"method": "A learned potential's quench, last relaxed in r²SCAN+rVV10 by our DFT code.", "cubic_cell_side_angstrom": 10.952, "positions_angstrom": {"Ga": [[7.15, 2.52, 6.65], [5.51, 9.98, 8.0], [2.25, 1.67, 10.54], [5.4, 9.84, 3.11], [8.48, 0.08, 4.16], [10.57, 2.31, 9.99], [7.01, 8.84, 5.61], [4.16, 0.03, 5.34], [8.7, 2.95, 1.3], [10.07, 10.16, 9.71], [1.75, 2.41, 5.09]], "In": [[9.48, 5.12, 8.09], [10.87, 10.77, 1.48], [10.14, 1.41, 7.07], [7.3, 1.29, 9.51], [0.29, 4.46, 1.96], [6.54, 6.42, 3.0], [7.84, 7.64, 8.66], [2.58, 8.02, 1.78], [4.29, 4.86, 5.8], [3.21, 7.4, 8.18], [5.66, 4.8, 8.86], [4.22, 2.05, 7.7], [6.28, 2.61, 3.73], [0.66, 7.51, 10.08], [9.41, 3.57, 4.47], [2.01, 10.37, 7.58], [1.55, 4.32, 8.16], [2.91, 4.9, 0.03], [3.33, 1.93, 2.51], [10.17, 8.69, 6.69], [1.22, 6.07, 5.26], [10.72, 7.4, 2.94], [8.48, 6.14, 0.22], [7.5, 5.71, 5.76], [7.85, 9.19, 1.33], [5.25, 7.41, 0.21], [1.06, 10.15, 4.38]], "O": [[8.52, 9.86, 5.59], [3.8, 9.39, 8.29], [1.14, 8.46, 8.09], [5.86, 5.58, 6.93], [2.23, 3.85, 1.81], [1.78, 1.22, 3.67], [4.81, 0.78, 3.71], [4.63, 3.85, 10.45], [0.35, 5.47, 7.01], [7.99, 1.79, 4.79], [9.97, 2.78, 2.62], [7.65, 5.43, 9.22], [0.81, 6.59, 1.12], [4.66, 3.53, 2.75], [2.46, 4.13, 4.88], [4.8, 6.13, 4.14], [10.13, 10.85, 3.42], [9.81, 6.69, 9.6], [2.16, 6.78, 3.53], [6.0, 8.35, 2.02], [1.67, 3.35, 10.03], [8.91, 7.46, 1.91], [5.58, 2.99, 5.72], [3.55, 4.02, 7.7], [9.16, 9.31, 8.42], [2.91, 0.85, 9.0], [10.62, 5.34, 3.82], [8.46, 3.94, 6.49], [2.04, 6.04, 9.41], [8.16, 1.25, 7.58], [9.03, 10.56, 0.29], [6.58, 5.65, 1.08], [6.51, 8.61, 7.38], [0.0, 2.63, 5.62], [8.79, 2.23, 10.53], [3.49, 0.98, 0.7], [4.83, 6.67, 9.28], [2.83, 1.39, 6.23], [0.58, 1.51, 0.47], [5.89, 10.76, 9.65], [10.82, 0.73, 8.94], [0.49, 9.48, 10.72], [7.22, 10.5, 2.89], [7.26, 8.01, 10.6], [3.65, 9.23, 3.08], [9.62, 4.46, 0.64], [3.54, 8.7, 0.03], [7.51, 4.58, 3.91], [7.47, 7.4, 4.57], [5.4, 9.39, 4.95], [6.99, 2.56, 1.7], [6.16, 2.72, 8.38], [0.92, 9.19, 2.47], [0.17, 8.06, 4.95], [8.85, 6.89, 6.94], [0.25, 10.65, 6.36], [2.77, 9.75, 5.59], [5.28, 0.43, 6.82], [3.08, 6.69, 6.24], [10.53, 3.31, 8.45], [3.81, 6.26, 1.31]], "Zn": [[5.69, 3.87, 1.06], [3.38, 5.19, 3.01], [3.98, 10.44, 10.37], [3.68, 7.91, 4.66]]}}, "density": {"method": "The volume that VASP's r²SCAN+rVV10 gave after the learned potential's quench.", "known_error": "It was 4% from the measured density (root mean square) in 45 oxide glasses and dense films.", "g_per_cm3": 6.45}, "thermal_conductivity": {"method": "Calculated by the harmonic theory of Allen and Feldman, in r²SCAN+rVV10 without spin, by our plane-wave PAW DFT code. That relaxed the cell's atoms again at its volume, to 0.003 eV/Å, and found its force constants by perturbation theory, at 500 eV and Γ. They were interpolated to 4×4×4 wavevectors, with the long-ranged forces of the Born charges. A mode's diffusivity sums its couplings to the others by the heat flux, and we gave that sum's delta function a Gaussian's standard deviation of 0.97 meV, which is four spacings of the lower half of the modes. The modes have Bose–Einstein statistics, and the structure is frozen at every temperature. Anharmonicity, the long free paths of sound waves, any electrons' heat and a film's interfaces are left out.", "known_error": "It usually reads low, and it failed its check on films. For about 55 bulk oxide glasses at room temperature, it gave a median 0.8 of the measured value, and 0.65 to 1.1 for eight in ten. About a quarter of those were measured as diffusivities, which we multiplied by our own heat capacities. For 19 oxide and nitride films the median was 0.8 too, but that range was 0.5 to 1.6, and it predicted the changes between one laboratory's films no better than assuming none. In–Zn and In–Ga–Zn oxides read 0.45 to 0.75, and no oxide of Hf or Zr could be checked. Other temperatures are nearly unchecked, and the cold values can be much lower still, as Si₃N₄'s was at 100 K.", "at_300_k_w_per_m_k": 0.76, "along_x_y_and_z_at_300_k_w_per_m_k": [0.751, 0.68, 0.849], "by_temperature_w_per_m_k": {"100 K": 0.439, "150 K": 0.57, "200 K": 0.659, "250 K": 0.719, "300 K": 0.76, "400 K": 0.81, "500 K": 0.837, "600 K": 0.852}}, "dielectric_response": {"method": "Perturbation theory in r²SCAN+rVV10 by our DFT code, on a shifted 2×2×2 mesh, with the ions' part from the harmonic modes at Γ. One soft mode can dominate that part in a cell.", "known_error": "These weren't themselves checked against measurements. In 356 oxide cells both constants were a median 2% above those of a method in VASP, whose static constant erred by about 25% against measured oxides. That one was 1.6 to 1.8 times too high for five of nine films with much La or Zr, and only 0.4 to 0.6 of the four highest measured constants, those of Nb₂O₅, SrTa₂O₆, LaLuO₃ and a bismuth borate.", "electronic_dielectric_constant": 4.27, "static_dielectric_constant": 13.9, "mean_born_charges_e": {"Ga": 2.9, "In": 3.25, "O": -2.11, "Zn": 2.22}}, "run_times": ["r²SCAN+rVV10 relaxation, perturbation theory with a field and Allen–Feldman sums in our DFT code (103 atoms): 809 s on 16 vCPUs (AMD EPYC)."]}